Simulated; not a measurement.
{"formula": "SrCa7Mn7TiO23", "space_group": "P1", "property": "band gap", "method": {"name": "HSE06, without phonons or spin–orbit coupling", "program": "dft", "known_error": "In our tests HSE06 and r²SCAN disagreed on which magnets are half-metals, as on Co₂MnSi and Co₂FeSi, and we have no test of one spin's gap against measurement."}, "notes": ["HSE06 exaggerates a metal's splitting of the spins, and can make a half-metal of one that really has no such gap, or no moments.", "The calculation keeps the crystal's symmetry, so it could miss a gap that needs orbitals or charges to order, or atoms to pair.", "The remaining notes are on the crystal's structure and ground state.", "r²SCAN+U can choose the wrong magnetic order, or give one to a crystal that really has none."], "caution": "The crystal's structure or ground state is in some doubt; see the notes after the results.", "values": {"band_gap_eV": 0.0, "gap_of_one_spin_eV": 3.67, "sizes_of_the_largest_moments_within_atomic_spheres_μB": {"Mn": 3.21}}, "structure": {"cell": {"a": 7.507, "b": 7.543, "c": 7.571, "alpha": 89.95, "beta": 89.96, "gamma": 89.52}, "sites": [["Sr", "1a", 0, 0, 0], ["Ca", "1a", 0.0164, 0.5156, 0.4902], ["Ca", "1a", 0.0229, 0.027, 0.4962], ["Ca", "1a", 0.4955, 0.4844, 0.0005], ["Ca", "1a", 0.5163, 0.0015, 0.0007], ["Ca", "1a", 0.5253, 0.0346, 0.4964], ["Ca", "1a", 0.5498, 0.5076, 0.4955], ["Ca", "1a", 0.9876, 0.4733, 0.9983], ["Mn", "1a", 0.2613, 0.2579, 0.7512], ["Mn", "1a", 0.2612, 0.2594, 0.2476], ["Mn", "1a", 0.2641, 0.7529, 0.2518], ["Mn", "1a", 0.7594, 0.7565, 0.2469], ["Mn", "1a", 0.7595, 0.2567, 0.249], ["Mn", "1a", 0.7598, 0.2568, 0.7469], ["Mn", "1a", 0.7619, 0.7561, 0.7498], ["Ti", "1a", 0.2704, 0.7459, 0.7246], ["O", "1a", 0.0101, 0.2299, 0.2238], ["O", "1a", 0.0107, 0.2283, 0.775], ["O", "1a", 0.0119, 0.7876, 0.7147], ["O", "1a", 0.0116, 0.7894, 0.2885], ["O", "1a", 0.2247, 0.2834, 0.4996], ["O", "1a", 0.2246, 0.5091, 0.1981], ["O", "1a", 0.2281, 0.508, 0.8005], ["O", "1a", 0.2916, 0.0042, 0.7286], ["O", "1a", 0.2939, 0.0046, 0.2748], ["O", "1a", 0.2974, 0.2226, 0.9991], ["O", "1a", 0.3039, 0.6961, 0.5025], ["O", "1a", 0.5092, 0.293, 0.2799], ["O", "1a", 0.5092, 0.2937, 0.7158], ["O", "1a", 0.5093, 0.7276, 0.191], ["O", "1a", 0.5111, 0.7273, 0.8018], ["O", "1a", 0.7098, 0.7807, 0.4982], ["O", "1a", 0.7256, 0.0065, 0.7765], ["O", "1a", 0.7266, 0.0072, 0.2209], ["O", "1a", 0.7333, 0.2848, 0.998], ["O", "1a", 0.7828, 0.2237, 0.498], ["O", "1a", 0.7915, 0.507, 0.2798], ["O", "1a", 0.7947, 0.5072, 0.713], ["O", "1a", 0.8115, 0.7278, 0.9983]], "relaxed_in": "r²SCAN+U (U = 1.7 eV on Mn and 1.4 eV on Ti)", "starting_structure": "a calculated one from the Materials Project"}, "ground_state": {"method": "r²SCAN+U", "program": "dft", "energy_above_hull_meV_per_atom": 46, "band_gap_eV": 0.0, "magnetic_order": "ferromagnetic", "kind_of_order_is_decided_in_this_method": false}, "notes_on_the_results": {"notes": ["It is a half-metal in HSE06: the minority spin has a gap of 3.67 eV, with the Fermi level about 1.9 eV above the gap's lower edge.", "In r²SCAN+U it is a half-metal too.", "The remaining notes are on the crystal's structure and ground state.", "The crystal's relaxation began in space group Cm with 39 atoms in the primitive cell, and didn't keep that symmetry.", "The magnetic order is undecided, since the lowest states are too close to rank with confidence.", "The ground state's Fermi level lies about 0.6 eV above a gap of about 0.4 eV, with 1 electron between them for every 39 atoms.", "The crystal comes out as a metal with its U, which suits insulators: a U favours moments, and an order of charges or orbitals that would open a gap can be missed."]}, "run_times": {"this_property": ["HSE06 single point with band energies, 2 runs (39 atoms, 36 k-points, bands at 8 k-points, spin-polarised): 4.3 to 5.3 min each on 32 vCPUs (Intel Xeon).", "PBEsol+U single point, 6 runs (39 atoms, 8 k-points, spin-polarised): 20 to 51 s each on 4 vCPUs, summing to 4.3 min.", "PBEsol+U search for the lowest filling of the orbitals (39 atoms, 8 k-points, spin-polarised, light settings): 2.6 min on 4 vCPUs (Intel Xeon).", "Together these used 5.6 vCPU-hours."]}}